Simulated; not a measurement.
{"formula": "TbCoO3", "space_group": "Pnma", "property": "magnetic ground state among collinear orders", "method": {"name": "r²SCAN+U (U = 2.3 eV on Co)", "program": "our DFT code", "known_error": "On oxides and halides with a U in our tests, it told rightly whether a magnet has a net moment or is an antiferromagnet in 158 of 184, missed measured ordered moments by 0.3 μB on average, and gave an order to 10 of 11 that really have none. Its competing phases and elements may have used one too. Put on one zero, their energies agreed within 0.13 meV per atom in nine of ten, but about one magnetic run in fifty ended in another state."}, "notes": ["Tb is calculated as trivalent, with its 4f electrons held in the core, so their moment and levels are left out. Its PAW file is pslibrary's, regenerated with an added f projector that was set by agreement with VASP.", "Tb's filled 4f level can really lie above the anions' bands, and narrow the gap greatly.", "In a compound of low-spin Fe, Co or Ni without moments, the gap in r²SCAN+U can be too wide as well as too narrow."], "caution": "Some of these results are doubtful; see the notes after them.", "structure": {"cell": {"a": 5.398, "b": 7.393, "c": 5.161}, "sites": [["Tb", "4c", 0.0655, 0.25, 0.4832], ["Co", "4a", 0, 0, 0], ["O", "4c", 0.4773, 0.25, 0.5923], ["O", "8d", 0.202, 0.5472, 0.6979]], "relaxed_in": "r²SCAN+U (U = 2.3 eV on Co)", "starting_structure": "a measured one from the Crystallography Open Database"}, "values": {"magnetic_order_without_4f_moments": "none", "kind_of_order_is_decided_in_this_method": true, "net_moment_without_4f_moments_μB_per_formula_unit": 0.0}, "measured": ["The measured magnetic order of its Tb atoms is antiferromagnetic, non-collinear, with A-type and G-type components, at 0.25 K, by neutron diffraction, on a powder (Knížek et al., arXiv:1309.2739, 2013). The calculation holds the 4f electrons of Tb in the core, and so leaves out their moments.", "The measured ordered moment of its Tb atoms is 8.3 ± 0.2 μB, at 0.25 K, by neutron diffraction, on a powder (Knížek et al., arXiv:1309.2739, 2013). The calculation holds the 4f electrons of Tb in the core, and so leaves out their moments.", "A real order can be non-collinear, or repeat over a longer distance than any of the few arrangements that are calculated.", "An ordered moment that is measured by neutrons includes the orbital part, and in an antiferromagnet is lowered by zero-point fluctuations of the spins, while a calculated one is the spin within a sphere."], "ground_state": {"method": "r²SCAN+U", "program": "our DFT code", "energy_above_hull_meV_per_atom": 0}, "notes_on_the_results": {"notes": ["Learned potentials relaxed some other structures of this formula and put them higher, and DFT didn't calculate them, so one may still be lower.", "This is the lowest state found from six collinear starts. With the two compared states relaxed and with the full k-points, this state lies 346 meV per Co below parallel spins.", "A run that starts from free atoms' orbitals, with high parallel spins, ends instead in a metal with moments of 1.9 μB. That lies 56 meV per atom above the lowest state that a search of the orbitals finds, with both on a starting guess that a learned potential had relaxed and DFT hadn't."]}}